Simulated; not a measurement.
{"series": "A free film of wurtzite (P6₃mc) ZnO with (0001) faces, 3 layers of cations thick, in a 2×2 cell, at its crystal's own lattice", "what_changes": "what cancels the polarisation's bound charge", "about": "These values are gathered from the members' own records, and the series may have further members that aren't given here. A pair of members is compared in the methods that have both. The methods disagree on it if two put it in opposite orders, each by more than any stated margin, and it's otherwise too close to tell if one is within that margin. Signs are counted likewise. A percentage is null where the mean size is within the margin. Agreement between methods doesn't show that they're right.", "quantities": [{"quantity": "the film's gap, in eV", "methods_and_checks": [{"for": ["1 × (O²⁻ added on the polarisation's positive face and O²⁻ taken off on its negative one)"], "about": "Single points, in VASP unless another code is named, on r²SCAN+rVV10 structures that the learned potential PET-MAD searched, at 0 K with static nuclei. One-shot HSE06 is HSE06's energy and levels on r²SCAN+rVV10's orbitals, without self-consistency. The crystals' ionisation energies in HSE06, one-shot or self-consistent, against 9 from photoemission on oxides and GaN: 7% off on average (our mark is 10%), and 3 are too large in size; the changes between them are 71% off (mark 50%), and 24 of 27 go the right way. This missed our marks. A search with twice the effort, from another seed, found a lower form, by over 0.02 J/m², in 3 of 34 films with an ending or moved ions that keep their phase. The largest gain was 0.09 J/m², or 8% of their mean surface energy. The records give the forms so found, but a film with no such start may have missed as much. One-shot gaps are wider than self-consistent ones by 10% in TiO2, 32% in CeO2, and within 5% of them in our other compounds that had both."}, {"for": ["2 × (F⁻ added on the polarisation's positive face and H⁺ added on its negative one)", "2 × (OH⁻ added on the polarisation's positive face and H⁺ added on its negative one)"], "about": "Single points, in VASP unless another code is named, on r²SCAN+rVV10 structures that the learned potential PET-MAD searched, at 0 K with static nuclei. One-shot HSE06 is HSE06's energy and levels on r²SCAN+rVV10's orbitals, without self-consistency. The crystals' ionisation energies in HSE06, one-shot or self-consistent, against 9 from photoemission on oxides and GaN: 7% off on average (our mark is 10%), and 3 are too large in size; the changes between them are 71% off (mark 50%), and 24 of 27 go the right way. This missed our marks. A search with twice the effort, from another seed, found a lower form, by over 0.02 J/m², in 3 of 34 films with an ending or moved ions that keep their phase. The largest gain was 0.09 J/m², or 8% of their mean surface energy. The records give the forms so found, but a film with no such start may have missed as much. With hydrogen on the faces, the levels depend on which of several nearly tied arrangements is lowest. In 33 of our first 94 watered films with several forms, those within 0.1 eV of each other differed by over 0.5 eV in the vacuum's step, and by up to 1.9 eV, or 30% of an ionisation energy. One-shot gaps are wider than self-consistent ones by 10% in TiO2, 32% in CeO2, and within 5% of them in our other compounds that had both."}], "members": [{"member": "1 × (O²⁻ added on the polarisation's positive face and O²⁻ taken off on its negative one)", "note": "Its polar shift is only rough, and can be off by up to 40% of the crystal's. It's taken from its middle cations' bonded anions alone, as the film is too thin or too rearranged for their whole cages.", "r²SCAN+rVV10": 0.58, "one-shot HSE06": 1.71, "HSE06": 1.59}, {"member": "2 × (F⁻ added on the polarisation's positive face and H⁺ added on its negative one)", "r²SCAN+rVV10": 1.76, "one-shot HSE06": 3.12, "HSE06": 3.03}, {"member": "2 × (OH⁻ added on the polarisation's positive face and H⁺ added on its negative one)", "r²SCAN+rVV10": 1.65, "one-shot HSE06": 3.01, "HSE06": 2.88}], "agreement": {"margin": 0.05, "all methods": {"on_each_member's_sign": {"agree": 3, "disagree": 0}, "on_each_pair's_order": {"agree": 3, "disagree": 0}}, "one-shot HSE06 against r²SCAN+rVV10": {"on_each_member's_sign": {"agree": 3, "disagree": 0}, "on_each_pair's_order": {"agree": 3, "disagree": 0}, "mean_difference": 1.28, "mean_absolute_difference_as_percent_of_the_mean_size": 96.5, "mean_absolute_difference_in_changes_between_members_as_percent_of_their_mean_size": 19.5}, "HSE06 against r²SCAN+rVV10": {"on_each_member's_sign": {"agree": 3, "disagree": 0}, "on_each_pair's_order": {"agree": 3, "disagree": 0}, "mean_difference": 1.17, "mean_absolute_difference_as_percent_of_the_mean_size": 88.0, "mean_absolute_difference_in_changes_between_members_as_percent_of_their_mean_size": 22.0}}}, {"quantity": "the crystal's ionisation energy through the film's faces, as their mean, in eV", "methods_and_checks": [{"for": ["1 × (O²⁻ added on the polarisation's positive face and O²⁻ taken off on its negative one)"], "about": "Single points, in VASP unless another code is named, on r²SCAN+rVV10 structures that the learned potential PET-MAD searched, at 0 K with static nuclei. One-shot HSE06 is HSE06's energy and levels on r²SCAN+rVV10's orbitals, without self-consistency. The crystals' ionisation energies in HSE06, one-shot or self-consistent, against 9 from photoemission on oxides and GaN: 7% off on average (our mark is 10%), and 3 are too large in size; the changes between them are 71% off (mark 50%), and 24 of 27 go the right way. This missed our marks. A search with twice the effort, from another seed, found a lower form, by over 0.02 J/m², in 3 of 34 films with an ending or moved ions that keep their phase. The largest gain was 0.09 J/m², or 8% of their mean surface energy. The records give the forms so found, but a film with no such start may have missed as much. One-shot gaps are wider than self-consistent ones by 10% in TiO2, 32% in CeO2, and within 5% of them in our other compounds that had both."}, {"for": ["2 × (F⁻ added on the polarisation's positive face and H⁺ added on its negative one)", "2 × (OH⁻ added on the polarisation's positive face and H⁺ added on its negative one)"], "about": "Single points, in VASP unless another code is named, on r²SCAN+rVV10 structures that the learned potential PET-MAD searched, at 0 K with static nuclei. One-shot HSE06 is HSE06's energy and levels on r²SCAN+rVV10's orbitals, without self-consistency. The crystals' ionisation energies in HSE06, one-shot or self-consistent, against 9 from photoemission on oxides and GaN: 7% off on average (our mark is 10%), and 3 are too large in size; the changes between them are 71% off (mark 50%), and 24 of 27 go the right way. This missed our marks. A search with twice the effort, from another seed, found a lower form, by over 0.02 J/m², in 3 of 34 films with an ending or moved ions that keep their phase. The largest gain was 0.09 J/m², or 8% of their mean surface energy. The records give the forms so found, but a film with no such start may have missed as much. With hydrogen on the faces, the levels depend on which of several nearly tied arrangements is lowest. In 33 of our first 94 watered films with several forms, those within 0.1 eV of each other differed by over 0.5 eV in the vacuum's step, and by up to 1.9 eV, or 30% of an ionisation energy. One-shot gaps are wider than self-consistent ones by 10% in TiO2, 32% in CeO2, and within 5% of them in our other compounds that had both."}], "members": [{"member": "1 × (O²⁻ added on the polarisation's positive face and O²⁻ taken off on its negative one)", "note": "Its polar shift is only rough, and can be off by up to 40% of the crystal's. It's taken from its middle cations' bonded anions alone, as the film is too thin or too rearranged for their whole cages.", "r²SCAN+rVV10": 6.75, "one-shot HSE06": 7.82, "HSE06": 7.59}, {"member": "2 × (F⁻ added on the polarisation's positive face and H⁺ added on its negative one)", "r²SCAN+rVV10": 5.88, "one-shot HSE06": 6.94, "HSE06": 6.72}, {"member": "2 × (OH⁻ added on the polarisation's positive face and H⁺ added on its negative one)", "r²SCAN+rVV10": 4.57, "one-shot HSE06": 5.63, "HSE06": 5.39}], "agreement": {"margin": 0.05, "all methods": {"on_each_member's_sign": {"agree": 3, "disagree": 0}, "on_each_pair's_order": {"agree": 3, "disagree": 0}}, "one-shot HSE06 against r²SCAN+rVV10": {"on_each_member's_sign": {"agree": 3, "disagree": 0}, "on_each_pair's_order": {"agree": 3, "disagree": 0}, "mean_difference": 1.06, "mean_absolute_difference_as_percent_of_the_mean_size": 18.5, "mean_absolute_difference_in_changes_between_members_as_percent_of_their_mean_size": 0.5}, "HSE06 against r²SCAN+rVV10": {"on_each_member's_sign": {"agree": 3, "disagree": 0}, "on_each_pair's_order": {"agree": 3, "disagree": 0}, "mean_difference": 0.833, "mean_absolute_difference_as_percent_of_the_mean_size": 14.5, "mean_absolute_difference_in_changes_between_members_as_percent_of_their_mean_size": 0.9}}}, {"quantity": "the mean surface stress, in N/m", "methods_and_checks": ["Single points, in VASP unless another code is named, on r²SCAN+rVV10 structures that the learned potential PET-MAD searched, at 0 K with static nuclei. One-shot HSE06 is HSE06's energy and levels on r²SCAN+rVV10's orbitals, without self-consistency. It hasn't been checked against measurements. A search with twice the effort, from another seed, found a lower form, by over 0.02 J/m², in 3 of 34 films with an ending or moved ions that keep their phase. The largest gain was 0.09 J/m², or 8% of their mean surface energy. The records give the forms so found, but a film with no such start may have missed as much."], "members": [{"member": "1 × (O²⁻ added on the polarisation's positive face and O²⁻ taken off on its negative one)", "note": "Its polar shift is only rough, and can be off by up to 40% of the crystal's. It's taken from its middle cations' bonded anions alone, as the film is too thin or too rearranged for their whole cages.", "r²SCAN+rVV10": 0.1}, {"member": "2 × (F⁻ added on the polarisation's positive face and H⁺ added on its negative one)", "r²SCAN+rVV10": 0.75}, {"member": "2 × (OH⁻ added on the polarisation's positive face and H⁺ added on its negative one)", "r²SCAN+rVV10": 0.84}]}, {"quantity": "the vacuum's level beside the polarisation's negative face, over that beside its positive one, in eV", "methods_and_checks": [{"for": ["1 × (O²⁻ added on the polarisation's positive face and O²⁻ taken off on its negative one)"], "about": "Single points, in VASP unless another code is named, on r²SCAN+rVV10 structures that the learned potential PET-MAD searched, at 0 K with static nuclei. One-shot HSE06 is HSE06's energy and levels on r²SCAN+rVV10's orbitals, without self-consistency. It hasn't been checked against measurements. A search with twice the effort, from another seed, found a lower form, by over 0.02 J/m², in 3 of 34 films with an ending or moved ions that keep their phase. The largest gain was 0.09 J/m², or 8% of their mean surface energy. The records give the forms so found, but a film with no such start may have missed as much."}, {"for": ["2 × (F⁻ added on the polarisation's positive face and H⁺ added on its negative one)", "2 × (OH⁻ added on the polarisation's positive face and H⁺ added on its negative one)"], "about": "Single points, in VASP unless another code is named, on r²SCAN+rVV10 structures that the learned potential PET-MAD searched, at 0 K with static nuclei. One-shot HSE06 is HSE06's energy and levels on r²SCAN+rVV10's orbitals, without self-consistency. It hasn't been checked against measurements. A search with twice the effort, from another seed, found a lower form, by over 0.02 J/m², in 3 of 34 films with an ending or moved ions that keep their phase. The largest gain was 0.09 J/m², or 8% of their mean surface energy. The records give the forms so found, but a film with no such start may have missed as much. With hydrogen on the faces, the levels depend on which of several nearly tied arrangements is lowest. In 33 of our first 94 watered films with several forms, those within 0.1 eV of each other differed by over 0.5 eV in the vacuum's step, and by up to 1.9 eV, or 30% of an ionisation energy."}], "members": [{"member": "1 × (O²⁻ added on the polarisation's positive face and O²⁻ taken off on its negative one)", "note": "Its polar shift is only rough, and can be off by up to 40% of the crystal's. It's taken from its middle cations' bonded anions alone, as the film is too thin or too rearranged for their whole cages.", "r²SCAN+rVV10": 0.16, "r²SCAN": 0.15, "PBEsol": 0.2, "LDA": 0.21}, {"member": "2 × (F⁻ added on the polarisation's positive face and H⁺ added on its negative one)", "r²SCAN+rVV10": -1.77, "r²SCAN": -1.77, "PBEsol": -1.84, "LDA": -1.9}, {"member": "2 × (OH⁻ added on the polarisation's positive face and H⁺ added on its negative one)", "r²SCAN+rVV10": 0.83, "r²SCAN": 0.83, "PBEsol": 0.72, "LDA": 0.75}], "agreement": {"margin": 0.05, "all methods": {"on_each_member's_sign": {"agree": 3, "disagree": 0}, "on_each_pair's_order": {"agree": 3, "disagree": 0}}, "r²SCAN against r²SCAN+rVV10": {"on_each_member's_sign": {"agree": 3, "disagree": 0}, "on_each_pair's_order": {"agree": 3, "disagree": 0}, "mean_difference": -0.00333, "mean_absolute_difference_as_percent_of_the_mean_size": 0.4, "mean_absolute_difference_in_changes_between_members_as_percent_of_their_mean_size": 0.4}, "PBEsol against r²SCAN+rVV10": {"on_each_member's_sign": {"agree": 3, "disagree": 0}, "on_each_pair's_order": {"agree": 3, "disagree": 0}, "mean_difference": -0.0467, "mean_absolute_difference_as_percent_of_the_mean_size": 8.0, "mean_absolute_difference_in_changes_between_members_as_percent_of_their_mean_size": 5.8}, "LDA against r²SCAN+rVV10": {"on_each_member's_sign": {"agree": 3, "disagree": 0}, "on_each_pair's_order": {"agree": 3, "disagree": 0}, "mean_difference": -0.0533, "mean_absolute_difference_as_percent_of_the_mean_size": 9.4, "mean_absolute_difference_in_changes_between_members_as_percent_of_their_mean_size": 6.9}}}, {"quantity": "the polar shift in the film's middle, as a percentage of the crystal's", "methods_and_checks": [{"for": ["1 × (O²⁻ added on the polarisation's positive face and O²⁻ taken off on its negative one)"], "about": "Single points, in VASP unless another code is named, on r²SCAN+rVV10 structures that the learned potential PET-MAD searched, at 0 K with static nuclei. One-shot HSE06 is HSE06's energy and levels on r²SCAN+rVV10's orbitals, without self-consistency. It hasn't been checked against measurements. A search with twice the effort, from another seed, found a lower form, by over 0.02 J/m², in 3 of 34 films with an ending or moved ions that keep their phase. The largest gain was 0.09 J/m², or 8% of their mean surface energy. The records give the forms so found, but a film with no such start may have missed as much."}, {"for": ["2 × (F⁻ added on the polarisation's positive face and H⁺ added on its negative one)", "2 × (OH⁻ added on the polarisation's positive face and H⁺ added on its negative one)"], "about": "Single points, in VASP unless another code is named, on r²SCAN+rVV10 structures that the learned potential PET-MAD searched, at 0 K with static nuclei. One-shot HSE06 is HSE06's energy and levels on r²SCAN+rVV10's orbitals, without self-consistency. It hasn't been checked against measurements. A search with twice the effort, from another seed, found a lower form, by over 0.02 J/m², in 3 of 34 films with an ending or moved ions that keep their phase. The largest gain was 0.09 J/m², or 8% of their mean surface energy. The records give the forms so found, but a film with no such start may have missed as much. With hydrogen on the faces, the levels depend on which of several nearly tied arrangements is lowest. In 33 of our first 94 watered films with several forms, those within 0.1 eV of each other differed by over 0.5 eV in the vacuum's step, and by up to 1.9 eV, or 30% of an ionisation energy."}], "members": [{"member": "1 × (O²⁻ added on the polarisation's positive face and O²⁻ taken off on its negative one)", "note": "Its polar shift is only rough, and can be off by up to 40% of the crystal's. It's taken from its middle cations' bonded anions alone, as the film is too thin or too rearranged for their whole cages."}, {"member": "2 × (F⁻ added on the polarisation's positive face and H⁺ added on its negative one)", "r²SCAN+rVV10": 102.0}, {"member": "2 × (OH⁻ added on the polarisation's positive face and H⁺ added on its negative one)", "r²SCAN+rVV10": 102.0}]}]}